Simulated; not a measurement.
{"formula": "Sr3CaFe4O12", "space_group": "Amm2", "property": "magnetic moments under pressure", "method": {"name": "r²SCAN+U (U = 2.5 eV on Fe), from cells of slightly less and more volume with the shape and atoms relaxed, at 0 K", "program": "dft", "known_error": "In our tests of r²SCAN on three strongly magnetic metals, the net moment's fall with pressure was within 12% of the measured one in two of them, but three times too small in YFe₂, and in 29 crystals whose d ln m/d ln V was 1 or more, another meta-GGA found no magnetic order in half, and typically differed by a factor of two in the rest."}, "notes": ["The remaining notes are on the crystal's structure and ground state.", "r²SCAN+U can choose the wrong magnetic order, or give one to a crystal that really has none."], "caution": "Some of these results are doubtful; see the notes after them.", "structure": {"cell": {"a": 7.654, "b": 7.646, "c": 7.694}, "sites": [["Sr", "2a", 0, 0, 0], ["Sr", "2a", 0, 0, 0.4981], ["Sr", "2b", 0.5, 0, 0.502], ["Ca", "2b", 0.5, 0, 0.0062], ["Fe", "8f", 0.2518, 0.25, 0.2509], ["O", "4c", 0.2309, 0, 0.2467], ["O", "4c", 0.2777, 0, 0.7614], ["O", "4d", 0, 0.2295, 0.75], ["O", "4e", 0.5, 0.2232, 0.2442], ["O", "8f", 0.2529, 0.2466, 0.5007]], "relaxed_in": "r²SCAN+U (U = 2.5 eV on Fe)", "starting_structure": "a calculated one from the Materials Project"}, "values": {"log_moment_slope_with_log_volume": 0.25, "hydrostatic_bulk_modulus_GPa": 166}, "ground_state": {"method": "r²SCAN+U", "program": "dft", "energy_above_hull_meV_per_atom": 12, "magnetic_order": "ferromagnetic"}, "notes_on_the_results": {"notes": ["With 2% less and more volume (steps of 0.02 in ln V), and the shape and atoms relaxed, in the same magnetic order, the pressure changes by +3.47 and −3.16 GPa, which is a bulk modulus of 166 GPa. Each 1% of volume changes a by 0.34%, b by 0.34% and c by 0.32%.", "The integral of the spin density's size, which is 0.85 μB per atom, changes by −0.49% when squeezed and by +0.50% when stretched, so d ln m/d ln V is 0.25. The net moment doesn't change.", "Its elastic constants didn't settle whether the structure is mechanically stable, and these results are for it with its symmetry kept.", "The remaining notes are on the crystal's structure and ground state.", "The crystal's relaxation began in space group Pm with 20 atoms in the primitive cell, and ended within 0.03 Å of the higher symmetry of space group Amm2.", "The crystal comes out as a metal with its U, which suits insulators: a U favours moments, and an order of charges or orbitals that would open a gap can be missed."]}, "run_times": {"this_property": ["r²SCAN+U relaxation in a fixed cell, 9 runs (20 atoms, 392 k-points, spin-polarised): from 2.1 min (3 steps) to 3.8 min (6 steps) on 16 vCPUs (AMD EPYC), summing to 24 min."]}}